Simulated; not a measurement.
{"formula": "RbCu2TaSe4", "space_group": "Ama2", "property": "electronic permittivity and Born charges", "method": {"name": "HSE06 perturbation theory, with the ions held, on the structure from r²SCAN+rVV10", "program": "dft", "known_error": "In our tests of HSE06 on 19 crystals without moments, the electronic permittivity was typically 2% from the measured one, and at worst 35% too low."}, "notes": ["Those differ slightly, which adds to the error of any difference between the runs, and can by itself fail a check.", "The indices and the reflectance, at normal incidence, hold well below the gap and above the vibrations, and the polarisability is by Clausius and Mossotti's relation. A single permittivity is a mean over directions, and the single index and the reflectance follow from the mean electronic permittivity. The principal indices are listed lowest first, and the birefringence is their spread.", "Tensors have x along a and y in the plane of a and b, and a Born tensor is that of the atom at its site's listed position, with a row for each direction of the field. An element's sites are numbered in the structure's order.", "The structure's stability wasn't tested in HSE06.", "The values leave out spin–orbit coupling.", "The remaining notes are on the crystal's structure and ground state.", "r²SCAN+rVV10 puts Cu's and Ag's filled d levels too high, so such a compound's gap is typically 0.6 to 1.1 eV too narrow, and can close."], "caution": "Some of these results are doubtful; see the notes after them.", "structure": {"cell": {"a": 7.672, "b": 19.143, "c": 5.663}, "sites": [["Rb", "4b", 0.25, 0.1829, 0], ["Cu", "4a", 0, 0, 0.2634], ["Cu", "4b", 0.25, 0.3944, 0.247], ["Ta", "4b", 0.25, 0.392, 0.7472], ["Se", "4b", 0.25, 0.291, 0.4957], ["Se", "4b", 0.25, 0.4971, 0.4994], ["Se", "8c", 0.0067, 0.1062, 0.4959]], "relaxed_in": "r²SCAN+rVV10", "starting_structure": "a measured one from the Crystallography Open Database"}, "values": {"electronic_permittivity": 5.12, "refractive_index": 2.26, "principal_refractive_indices": [2.179, 2.235, 2.368], "birefringence": 0.189, "reflectance_below_the_gap": 0.15, "electronic_polarisability_Å3_per_formula_unit": 28.7, "electronic_permittivity_tensor": [[4.99, 0, 0], [0, 4.75, 0], [0, 0, 5.61]], "born_charges_e": [{"site": "Rb", "mean": 1.49, "tensor": [[1.47, 0, 0], [0, 1.65, 0], [0, 0, 1.36]]}, {"site": "Cu1", "mean": 0.27, "tensor": [[0.22, 0.08, 0], [0.05, 0.17, 0], [0, 0, 0.44]]}, {"site": "Cu2", "mean": 0.28, "tensor": [[0.36, 0, 0], [0, 0.35, -0.06], [0, -0.01, 0.12]]}, {"site": "Ta", "mean": 2.04, "tensor": [[1.71, 0, 0], [0, 1.59, 0.5], [0, 0.65, 2.82]]}, {"site": "Se1", "mean": -1.32, "tensor": [[-0.39, 0, 0], [0, -1.98, -0.69], [0, -1.17, -1.59]]}, {"site": "Se2", "mean": -0.75, "tensor": [[-0.29, 0, 0], [0, -1.18, 0.52], [0, 0.65, -0.76]]}, {"site": "Se3", "mean": -1.01, "tensor": [[-1.54, -0.04, -0.56], [0.07, -0.29, -0.09], [-0.89, -0.23, -1.19]]}]}, "ground_state": {"method": "r²SCAN+rVV10", "program": "dft", "energy_above_hull_meV_per_atom": 0, "magnetic_order": "none"}, "notes_on_the_results": {"notes": ["The field's k-mesh was a little too coarse. So HSE06's response is corrected by two thirds of the change that r²SCAN shows from that mesh to a converged one, since HSE06's electronic permittivity changed by about that share in our tests. Uncorrected, the mean electronic permittivity is 5.05."]}, "run_times": {"this_property": ["HSE06 single point (16 atoms, 15 k-points): 25 s on 16 vCPUs (Intel Xeon).", "HSE06 DFPT permittivity and Born charges with their ground state (16 atoms, 15 k-points): 19 min on 32 vCPUs (AMD EPYC).", "r²SCAN DFPT permittivity and Born charges with their ground state (16 atoms, 15 k-points): 2.2 min on 16 vCPUs (AMD EPYC).", "r²SCAN DFPT permittivity and Born charges with their ground state (16 atoms, 48 k-points, further k-points of its own for the field's response): 2.4 min on 4 vCPUs (Intel Xeon 6975P-C).", "Together these used 11 vCPU-hours."]}}